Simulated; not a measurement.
{"formula": "Hf6CoAl2", "space_group": "P-62m", "property": "plasma frequency and Fermi velocity", "method": {"name": "r²SCAN", "program": "The DFT code and BoltzTraP2 26.3.1", "known_error": "In our tests on 28 metals, its plasma frequencies missed the measured ones by 13% in the median and were mostly too high, most of all in the magnets Fe and FeSn, at 1.7 and 2.6 times the measured."}, "notes": ["BoltzTraP2 interpolated the bands from 132 irreducible k-points. The sums over the Fermi surface are at 300 K, without spin–orbit coupling. The plasma frequency is Drude's, unscreened. All electrons are taken to have one mean free path λ, which isn't calculated. Correlations that make electrons heavier are left out."], "structure": {"cell": {"a": 7.827, "c": 3.287}, "sites": [["Hf", "3f", 0.3983, 0, 0], ["Hf", "3g", 0.7505, 0, 0.5], ["Co", "1a", 0, 0, 0], ["Al", "2d", "1/3", "2/3", 0.5]], "relaxed_in": "r²SCAN", "starting_structure": "a calculated one from the Materials Project"}, "values": {"plasma_frequency_eV": 3.6, "rms_fermi_velocity_1e5_m_per_s": 3.06, "resistivity_times_mean_free_path_1e-16_ohm_m2": 13.3, "lowest_plasma_frequency_eV": 1.98, "highest_plasma_frequency_eV": 5.57, "resistivity_times_mean_free_path_along_best_axis_1e-16_ohm_m2": 6.42, "resistivity_times_mean_free_path_along_worst_axis_1e-16_ohm_m2": 28.8}, "ground_state": {"method": "r²SCAN", "program": "dft", "energy_above_hull_meV_per_atom": 0, "magnetic_order": "none"}, "notes_on_the_results": {"notes": ["The plasma frequency is 1.98 eV in the ab plane and 5.57 along c, with a root mean square of 3.60. On their own k-mesh, these sums have 1.03 states per eV and atom at the Fermi level.", "The resistivity times λ is 28.8 × 10⁻¹⁶ Ω m² in the ab plane and 6.42 along c, with a harmonic mean of 13.3."]}, "run_times": {"this_property": ["r²SCAN single point with band energies (9 atoms, 300 k-points, bands at 56 k-points): 60 s on 4 vCPUs (Intel Xeon).", "r²SCAN single point with band energies, 2 runs (9 atoms, 300 k-points): 26 s (bands at 132 k-points) and 47 s (bands at 320 k-points) on 16 vCPUs (Intel Xeon).", "BoltzTraP2, band interpolation and Boltzmann transport, 2 runs (9 atoms, 9 bands): 3 s (56 irreducible k-points) and 3 s (132 irreducible k-points) on 4 vCPUs (Intel Xeon).", "Together these used 24 vCPU-minutes."]}}